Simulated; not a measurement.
{"material": "amorphous SiO₂/largely crystalline HfO₂ with an oxide layer of 75% Yb and 25% In", "family": "dipole layers between amorphous silica and largely crystalline hafnia", "design": {"dopant": "Yb", "codopant": "In", "share": 25}, "added_cations_1e14_per_cm2": {"In": 1.81, "Yb": 5.44}, "method": "Learned potentials made this structure. NEP89 quenched the two films, and PET-MAD relaxed them, and then, with every mass set to 25 u, melted the middle of the stack at 5000 K, held it at 3200 K for 4.5 ps, cooled it to 1400 K in 9 ps and then to 100 K, and relaxed it. r²SCAN in VASP at 420 eV (PAW, Γ point, dipole correction) then relaxed it for up to 12 steps, towards 0.12 eV/Å. Atoms tagged 0 stayed where the potentials put them, and those tagged 2 moved as one body. A threshold shift is the vacuum step of a blank, which is the same stack with a layer of HfO₂, less this stack's. The learned potential is poor for open 4f shells, so it melted Lu in place of Yb, and only the DFT relaxation tells the two apart. There Yb is trivalent, with its 4f electrons held in the core, so their levels are left out of the gap. Our DFT code has no PAW file of Eu, Gd or Yb with 4f in the core, so VASP calculated these cells. The undoped ones are our DFT code's.", "check_against_measurements": "This method missed its check: for six elements, differences between mean shifts were 0.32 V off, where 0.25 was allowed and predicting no change gives 0.44. That supports a large change's direction, and not its size. The other quantities are unchecked. No measured shift was compared for In. No measured shift was compared for Yb.", "limits": "There is no silicon channel, gate metal or fixed charge, and the layer was put at the interface by hand. The potentials have no explicit long-range electrostatics. PET-MAD's energies favour large dipoles more than r²SCAN's do, so it probably exaggerates differences between layers. The slab's free faces can set its gap. The melt's height is fixed by an assumed volume for each oxide, which the added thickness mostly repeats.", "note": "This is one small glass. Its step scatters from glass to glass by 0.6 to 1.2 V, depending on the layer, so only the mean of many is a prediction. A state's shares are of its weight inside VASP's PAW spheres, and another division would give other shares.", "zero_of_the_shifts": "The blank only adds HfO₂ to HfO₂, which should shift nothing, yet its vacuum step lies 0.26 ± 0.05 V from that of the stack with no layer, for an unknown cause. So the zero of these shifts is unsure by about that much, and those from the blank were mostly more negative than the measured ones. This layer's mean shift is negative from the blank and positive from the stack with no layer, so the calculation doesn't show which way it moves a threshold.", "threshold_shift_of_all_cells_V": {"mean": -0.165, "standard_error": 0.072, "cells": 125, "mean_from_the_stack_with_no_layer": 0.103}, "r2SCAN": {"vacuum_step_hafnia_less_silica_eV": -0.611, "slab_gap_eV": 3.512, "highest_filled_state_shares": {"O": 0.92, "Si": 0.0, "Hf": 0.04, "Yb": 0.03, "In": 0.01}, "lowest_empty_state_shares": {"O": 0.41, "Si": 0.03, "Hf": 0.04, "Yb": 0.03, "In": 0.49}, "threshold_shift_V": -0.684, "largest_force_left_eV_per_angstrom": 0.227, "dopants": {"In": {"effective_coordination_number": 4.64, "oxygen_bond_angstrom": 2.117, "share_of_its_oxygens_on_Si": 0.75, "share_of_its_oxygens_on_Hf": 0.5}, "Yb": {"effective_coordination_number": 5.02, "oxygen_bond_angstrom": 2.186, "share_of_its_oxygens_on_Si": 0.58, "share_of_its_oxygens_on_Hf": 0.62}}, "Si_O_Si_bridges": 37, "oxygens_on_one_Si": 22, "O_O_bonds": 0}, "structure_from_the_learned_potentials": {"cell_angstrom": [10.5, 10.5, 29.0], "elements": "O O Si O O O O Si O O O Si O O O Si O Si Si O O O O O O O Si O Si Si O O O Si O O Si O Si O Si O O O O Si O O Si O Si O O O O Si O O Si O O Si Si O O Si Si O Si Si O O O O Hf O O O O O O O O O Hf Hf O Hf Hf O O Hf O Hf O O O Hf O Hf Hf O O O O O O Hf Hf O O O Hf Hf O O Hf O Hf O O Hf O O O Hf O O O O Hf Hf O Hf O O O Hf O O O O Hf Hf O O O Yb O O Yb O O In In Yb O O Yb Yb Yb O O O", "tags": "10001001100001100100101100100110101011111001100111110011100001001111001122121112221222121112211211212121222122111212121122221221111222112111212111111111111111111111", "positions_angstrom": [[6.268, 9.051, 9.882], [10.329, 9.98, 5.425], [3.38, 1.358, 6.128], [6.757, 5.049, 8.322], [0.907, 9.46, 9.827], [6.169, 8.656, 5.625], [4.841, 9.188, 7.808], [0.66, 8.329, 13.468], [1.828, 4.153, 12.003], [3.032, 5.545, 5.2], [8.821, 7.913, 5.501], [7.364, 7.682, 6.169], [7.902, 3.769, 6.353], [7.912, 7.019, 10.206], [2.879, 2.478, 10.248], [0.332, 0.782, 6.244], [10.494, 8.426, 7.534], [4.051, 2.118, 9.168], [10.331, 9.633, 8.623], [9.469, 2.91, 8.35], [9.048, 4.635, 10.46], [4.723, 3.605, 8.95], [4.537, 6.109, 9.421], [4.938, 0.825, 9.654], [10.488, 4.592, 6.645], [1.016, 7.548, 5.235], [10.081, 3.673, 9.677], [3.54, 8.05, 5.863], [9.413, 3.357, 6.789], [3.53, 3.254, 15.12], [1.906, 1.446, 12.47], [0.295, 0.471, 7.847], [0.259, 2.574, 10.645], [10.304, 8.426, 5.903], [3.785, 2.371, 16.442], [1.853, 0.997, 5.808], [2.011, 8.743, 10.785], [6.001, 3.715, 17.381], [6.153, 8.43, 17.413], [7.484, 9.185, 14.616], [1.715, 2.642, 11.409], [9.912, 2.078, 5.921], [6.963, 6.157, 5.865], [6.416, 4.692, 10.74], [0.88, 4.639, 9.154], [3.625, 4.202, 5.966], [1.872, 6.428, 7.366], [1.918, 7.153, 10.761], [7.617, 8.343, 9.294], [3.516, 9.238, 10.257], [5.564, 4.919, 9.367], [1.648, 9.114, 12.373], [3.558, 1.579, 7.735], [3.666, 2.724, 5.277], [9.524, 9.834, 17.701], [4.842, 9.678, 9.388], [6.952, 9.889, 17.504], [4.324, 0.111, 5.661], [2.386, 6.914, 5.882], [5.187, 4.408, 6.334], [7.48, 7.823, 7.768], [8.189, 2.662, 14.648], [4.714, 9.126, 6.206], [2.556, 3.998, 7.19], [4.158, 5.504, 12.402], [7.806, 5.577, 10.955], [5.873, 9.495, 14.798], [6.649, 5.794, 14.887], [6.7, 4.818, 6.711], [1.29, 4.928, 7.602], [8.945, 3.975, 15.241], [8.834, 9.456, 9.268], [6.494, 5.738, 23.735], [1.244, 8.492, 21.975], [1.055, 2.216, 19.921], [1.235, 5.765, 21.784], [1.921, 3.591, 14.9], [0.038, 9.435, 14.566], [9.239, 1.543, 14.054], [4.748, 8.494, 21.963], [4.746, 0.519, 21.778], [6.494, 0.488, 23.731], [4.698, 5.844, 18.753], [2.991, 5.74, 23.729], [9.996, 9.612, 22.272], [8.242, 1.775, 23.368], [2.369, 7.015, 19.659], [8.242, 7.024, 23.365], [1.182, 8.851, 19.303], [7.026, 7.076, 17.559], [1.164, 3.345, 18.349], [4.744, 1.777, 23.362], [4.742, 3.243, 21.973], [4.252, 7.184, 20.003], [6.584, 4.13, 20.142], [9.993, 8.177, 23.8], [4.197, 2.662, 13.726], [8.434, 10.479, 19.233], [6.491, 8.18, 23.787], [4.885, 3.923, 19.12], [4.743, 7.029, 23.357], [2.566, 0.206, 14.928], [6.491, 2.93, 23.796], [9.908, 7.589, 12.809], [1.239, 3.24, 21.972], [9.991, 5.735, 23.735], [8.25, 8.489, 21.975], [8.359, 3.333, 19.459], [9.989, 4.359, 22.265], [9.99, 2.928, 23.793], [4.904, 1.908, 19.123], [10.161, 4.277, 20.175], [7.647, 5.436, 16.614], [2.99, 4.36, 22.265], [10.028, 9.554, 20.212], [2.997, 8.179, 23.786], [2.367, 0.439, 16.935], [9.997, 0.487, 23.744], [5.842, 1.624, 17.075], [9.662, 1.715, 19.766], [2.991, 2.929, 23.792], [2.996, 9.612, 22.261], [8.249, 0.514, 21.787], [4.745, 5.764, 21.78], [8.856, 4.327, 17.843], [1.242, 1.776, 23.364], [2.998, 0.488, 23.729], [5.074, 9.399, 13.382], [7.65, 1.813, 15.966], [7.479, 1.705, 18.601], [4.754, 10.459, 19.551], [6.494, 4.361, 22.267], [8.24, 3.236, 21.972], [1.24, 7.026, 23.364], [6.587, 9.897, 20.164], [3.155, 9.336, 20.183], [8.241, 5.764, 21.783], [1.145, 5.399, 19.128], [1.762, 0.664, 18.942], [0.139, 7.199, 18.709], [1.239, 0.517, 21.783], [1.213, 5.521, 17.08], [6.5, 9.612, 22.262], [5.779, 4.728, 13.463], [1.737, 9.047, 17.354], [1.486, 7.213, 14.38], [5.098, 8.453, 18.687], [8.836, 10.463, 15.84], [4.184, 4.756, 14.953], [7.546, 5.797, 12.532], [0.467, 7.418, 16.532], [5.394, 8.442, 15.964], [4.275, 0.14, 17.585], [4.018, 0.632, 13.554], [0.768, 0.983, 14.142], [2.467, 5.407, 13.725], [0.569, 1.426, 16.24], [2.898, 4.168, 20.084], [8.226, 7.237, 13.975], [0.281, 3.615, 16.437], [2.936, 5.463, 10.572], [6.969, 3.13, 13.689], [5.568, 0.532, 15.265], [9.089, 6.664, 15.824]]}, "structure_after_r2SCAN": {"cell_angstrom": [10.5, 10.5, 29.0], "elements": "O O Si O O O O Si O O O Si O O O Si O Si Si O O O O O O O Si O Si Si O O O Si O O Si O Si O Si O O O O Si O O Si O Si O O O O Si O O Si O O Si Si O O Si Si O Si Si O O O O Hf O O O O O O O O O Hf Hf O Hf Hf O O Hf O Hf O O O Hf O Hf Hf O O O O O O Hf Hf O O O Hf Hf O O Hf O Hf O O Hf O O O Hf O O O O Hf Hf O Hf O O O Hf O O O O Hf Hf O O O Yb O O Yb O O In In Yb O O Yb Yb Yb O O O", "tags": "10001001100001100100101100100110101011111001100111110011100001001111001122121112221222121112211211212121222122111212121122221221111222112111212111111111111111111111", "positions_angstrom": [[6.288, 9.076, 9.868], [10.329, 9.98, 5.425], [3.38, 1.358, 6.128], [6.757, 5.049, 8.322], [0.917, 9.462, 9.804], [6.169, 8.656, 5.625], [4.841, 9.188, 7.808], [0.778, 8.449, 13.411], [1.912, 4.253, 11.968], [3.032, 5.545, 5.2], [8.821, 7.913, 5.501], [7.364, 7.682, 6.169], [7.902, 3.769, 6.353], [7.955, 7.044, 10.149], [2.875, 2.519, 10.189], [0.332, 0.782, 6.244], [10.494, 8.426, 7.534], [4.06, 2.126, 9.156], [10.331, 9.633, 8.623], [9.469, 2.91, 8.35], [9.05, 4.641, 10.41], [4.723, 3.605, 8.95], [4.543, 6.129, 9.338], [4.971, 0.853, 9.639], [10.488, 4.592, 6.645], [1.016, 7.548, 5.235], [10.097, 3.671, 9.674], [3.54, 8.05, 5.863], [9.413, 3.357, 6.789], [3.779, 3.409, 14.989], [2.088, 1.569, 12.446], [0.295, 0.471, 7.847], [0.292, 2.622, 10.682], [10.304, 8.426, 5.903], [4.104, 2.485, 16.268], [1.853, 0.997, 5.808], [2.048, 8.824, 10.778], [6.383, 3.817, 17.151], [6.436, 8.588, 17.07], [7.625, 9.29, 14.349], [1.777, 2.742, 11.392], [9.912, 2.078, 5.921], [6.963, 6.157, 5.865], [6.423, 4.731, 10.727], [0.878, 4.649, 9.146], [3.625, 4.202, 5.966], [1.872, 6.428, 7.366], [1.975, 7.232, 10.842], [7.628, 8.373, 9.276], [3.529, 9.3, 10.216], [5.558, 4.927, 9.354], [1.72, 9.292, 12.329], [3.558, 1.579, 7.735], [3.666, 2.724, 5.277], [9.736, 9.778, 17.444], [4.868, 9.704, 9.377], [7.154, 10.096, 17.114], [4.324, 0.111, 5.661], [2.386, 6.914, 5.882], [5.187, 4.408, 6.334], [7.48, 7.823, 7.768], [8.433, 2.782, 14.438], [4.714, 9.126, 6.206], [2.556, 3.998, 7.19], [4.262, 5.605, 12.322], [7.835, 5.608, 10.886], [6.012, 9.631, 14.51], [6.873, 5.795, 14.78], [6.7, 4.818, 6.711], [1.29, 4.928, 7.602], [9.182, 4.072, 15.087], [8.832, 9.49, 9.246], [7.078, 5.873, 23.495], [1.828, 8.627, 21.735], [1.617, 2.437, 19.696], [1.819, 5.899, 21.543], [2.175, 3.717, 14.782], [0.167, 9.529, 14.535], [9.488, 1.651, 13.881], [5.331, 8.629, 21.723], [5.33, 0.654, 21.538], [7.078, 0.623, 23.491], [5.374, 5.938, 18.611], [3.575, 5.874, 23.489], [10.58, 9.747, 22.032], [8.826, 1.91, 23.128], [2.969, 7.098, 19.362], [8.826, 7.159, 23.125], [1.773, 8.947, 19.184], [7.348, 7.27, 17.181], [1.69, 3.542, 18.1], [5.328, 1.912, 23.122], [5.326, 3.378, 21.732], [4.83, 7.286, 19.779], [7.133, 4.193, 19.931], [10.577, 8.312, 23.56], [4.465, 2.862, 13.578], [8.992, 10.631, 19.067], [7.075, 8.314, 23.547], [5.412, 4.003, 18.948], [5.327, 7.164, 23.116], [2.815, 0.304, 14.802], [7.075, 3.064, 23.556], [10.045, 7.709, 12.72], [1.823, 3.375, 21.732], [10.574, 5.87, 23.495], [8.833, 8.624, 21.734], [8.896, 3.409, 19.272], [10.573, 4.494, 22.025], [10.574, 3.062, 23.552], [5.477, 1.99, 18.87], [10.723, 4.402, 19.953], [7.912, 5.491, 16.444], [3.574, 4.495, 22.025], [10.616, 9.727, 19.979], [3.581, 8.314, 23.546], [2.719, 0.597, 16.801], [10.581, 0.622, 23.504], [6.129, 1.716, 16.802], [10.245, 1.852, 19.562], [3.575, 3.063, 23.552], [3.58, 9.746, 22.021], [8.833, 0.648, 21.547], [5.328, 5.899, 21.539], [9.253, 4.474, 17.674], [1.826, 1.91, 23.124], [3.582, 0.622, 23.489], [5.187, 9.552, 13.11], [7.862, 1.916, 15.72], [8.065, 1.809, 18.376], [5.302, 10.557, 19.31], [7.077, 4.495, 22.026], [8.824, 3.371, 21.732], [1.824, 7.161, 23.124], [7.161, 9.996, 19.912], [3.708, 9.468, 19.984], [8.825, 5.898, 21.543], [1.635, 5.573, 18.875], [2.286, 0.844, 18.8], [0.626, 7.349, 18.667], [1.823, 0.652, 21.543], [1.468, 5.746, 16.868], [7.084, 9.747, 22.021], [5.926, 4.782, 13.345], [2.074, 9.217, 17.232], [1.646, 7.387, 14.316], [5.53, 8.591, 18.445], [8.929, 10.524, 15.651], [4.402, 4.922, 14.876], [7.626, 5.879, 12.447], [0.606, 7.687, 16.472], [5.552, 8.569, 15.685], [4.614, 0.26, 17.404], [4.154, 0.814, 13.34], [0.975, 1.066, 14.137], [2.648, 5.594, 13.714], [0.893, 1.613, 16.19], [3.462, 4.238, 19.861], [8.366, 7.299, 13.867], [0.554, 3.792, 16.305], [2.977, 5.548, 10.564], [7.218, 3.25, 13.473], [5.747, 0.671, 14.987], [9.361, 6.728, 15.64]]}, "run_times": ["melt and quench of 2 cells with the learned potential PET-MAD, 64 runs (164 atoms): 4,088 to 6,541 s each on 4 vCPUs (AMD EPYC).", "r²SCAN relaxation in VASP, 127 runs (164 atoms): 902 to 9,894 s each on 16 vCPUs (AMD EPYC, Intel Xeon).", "HSE06 single point in VASP, 4 runs (164 atoms): 1,234 to 2,274 s each on 16 vCPUs (AMD EPYC).", "r²SCAN relaxation in VASP, with no result as it passed its time limit: 24,004 s on 16 vCPUs (AMD EPYC)."]}